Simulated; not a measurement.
{"formula": "Na2CoGaO4", "space_group": "R-3m", "property": "Bader charges", "method": {"name": "r²SCAN+U (U = 2.3 eV on Co), with Bader's analysis of the density", "program": "our DFT code", "known_error": "In our tests on over 100 crystals, our DFT code's and VASP's mean charges of an element differed by 0.01 e in the median, and by about 0.3 e at most, in perchlorates, where our DFT code's match a calculation with all the electrons."}, "notes": ["Sites are numbered by element in the order of the structure's list, and are given only where an element's atoms differ by 0.05 e or more.", "A Bader charge is not an oxidation state: in a salt it's usually smaller, and in an alloy it also counts how the atoms share the space.", "Our own script averages the atoms' charges, and gives any maximum of the density on a bond between two like atoms of a non-metal or metalloid to those atoms.", "The remaining notes are on the crystal's structure and ground state.", "In a compound of low-spin Fe, Co or Ni without moments, the gap in r²SCAN+U can be too wide as well as too narrow."], "structure": {"cell": {"a": 2.93, "c": 31.448}, "sites": [["Na", "6c", 0, 0, 0.2518], ["Co", "3a", 0, 0, 0], ["Ga", "3b", 0, 0, 0.5], ["O", "6c", 0, 0, 0.1327], ["O", "6c", 0, 0, 0.3643]], "relaxed_in": "r²SCAN+U (U = 2.3 eV on Co)", "starting_structure": "a calculated one, made by putting other elements into a structure from the Materials Project or the Crystallography Open Database and relaxing it with the learned potential PET-OMat"}, "values": {"mean_charges_e": {"Na": 0.86, "Co": 1.46, "Ga": 1.96, "O": -1.28}, "charges_of_unlike_sites_e": {"O1": -1.41, "O2": -1.16}, "mean_basin_volumes_Å3": {"Na": 7.3, "Co": 7.7, "Ga": 7.0, "O": 12.1}}, "ground_state": {"method": "r²SCAN+U", "program": "our DFT code", "energy_above_hull_meV_per_atom": 14, "magnetic_order": "none"}, "run_times": {"this_property": ["Our DFT code, r²SCAN+U single point with Bader charges (8 atoms, 675 k-points): 26 s on 4 vCPUs (Intel Xeon)."]}}